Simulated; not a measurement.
{"formula": "Mn2Co", "space_group": "Pnma", "property": "magnetic ground state among collinear orders", "method": {"name": "r²SCAN", "program": "dft", "known_error": "On metals of V to Ni other than oxides and halides in our tests, it told rightly whether a magnet has a net moment or is an antiferromagnet in 82 of 96, made strong magnets' net moments 14% too large on average, and gave moments to 13 of 22 that have no magnetic order. Its competing phases and elements may have used any of our builds. Put on one zero, their energies agreed within 0.13 meV per atom in nine of ten, but about one magnetic run in fifty ended in another state."}, "notes": ["The moments are spins alone, and a site's is that within a sphere whose radius is about 0.4 of its atom's shortest bond.", "A label such as Mn1 counts that element's sites, in the structure's order.", "r²SCAN puts the magnetic metals Cr, Fe and Co too low in energy beside many of their compounds, so one that has been made can seem unstable, most of all where that element is among its competing phases.", "Plain r²SCAN's moments in the antiferromagnetic metals that we tested were about right where the measured ones are large, but 1 to 2 μB too high where those are about 2 μB or less. Plain r²SCAN also gives moments, small or large, to many metals that have no magnetic order.", "r²SCAN's large moments on Mn made several metals' volumes over 5% too large in our tests."], "caution": "Some of these results are doubtful; see the notes after them.", "values": {"magnetic_order": "antiferromagnetic", "kind_of_order_is_decided_in_this_method": true, "net_moment_μB_per_formula_unit": 0.0, "site_moments_μB": {"Mn1": [3.43, -3.43], "Mn2": [3.43, -3.43], "Co": [1.58, -1.58]}, "list_of_orders": [{"order": "the ground state's order (spins opposed in 1/4 of the Co–Mn2 pairs at 2.48 Å and none of the Co–Mn1 pairs at 2.51 Å)", "energy_meV_per_magnetic_atom": -136}, {"order": "parallel spins", "energy_meV_per_magnetic_atom": 0}, {"order": "spins opposed in none of the Co–Mn2 pairs at 2.48 Å and all of the Co–Mn1 pairs at 2.51 Å", "energy_meV_per_magnetic_atom": 14.6}, {"order": "spins opposed in all of the Co–Mn2 pairs at 2.48 Å and none of the Co–Mn1 pairs at 2.51 Å (0.8 μB on Co)", "energy_meV_per_magnetic_atom": 90}]}, "structure": {"cell": {"a": 5.076, "b": 4.133, "c": 7.263}, "sites": [["Mn", "4c", 0.014, 0.25, 0.2478], ["Mn", "4c", 0.1848, 0.25, 0.5808], ["Co", "4c", 0.172, 0.25, 0.9205]], "relaxed_in": "r²SCAN", "starting_structure": "a calculated one from the Alexandria database"}, "ground_state": {"method": "r²SCAN", "program": "dft", "energy_above_hull_meV_per_atom": 152}, "notes_on_the_results": {"notes": ["By their coarse meshes of k-points, the list's energies can be several meV off.", "The crystal's relaxation moved far from the starting structure.", "The crystal lies 152 meV per atom above another structure of this formula, one from our own calculations in space group I4/mmm.", "Spins are opposed in 1/4 of the Co–Mn2 pairs at 2.48 Å and in none of the Co–Mn1 pairs at 2.51 Å.", "This is the lowest state found from 77 collinear starts. The list's distances and energies, per Mn or Co atom, are from rougher runs with fewer k-points, on one structure close to the final one. With the two compared states relaxed and with the full k-points, this state lies 59 meV per Mn or Co atom below parallel spins. The list leaves out further states, from +62 up."]}}